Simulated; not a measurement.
{"title": "A matched pair for the selective deposition of TiO₂: TiCl₄, with no inhibitor, on Co(0001) and on TiO₂", "precursor": "TiCl₄ [titanium tetrachloride]", "series": ["Selective deposition: TiCl₄ [titanium tetrachloride], with no inhibitor, on two surfaces. The first is each member in turn, and the second is amorphous TiO₂ with 4.1 OH per nm²"], "method": "Plane-wave PAW DFT, on periodic slabs. Learned potentials quenched any glass and proposed the poses and paths, and r²SCAN+rVV10 refined the lowest, so it gives the structures, bond lengths and charges. The other functionals' energies are single points on those structures, with hybrids only where the slab has a gap. A lower pose or path may exist, and only a few sorts of first reaction were searched.", "known_errors": "Such calculations failed our test of whether they predict a measured selectivity. A kinetic rule, which we fixed beforehand, turned their energies into a call of growth on one surface, on the other, or with no selectivity. It was right for 22 of 50 published cases (44%), where always saying “no selectivity” is right for 25. Of the 25 selective cases it got 6 and had 3 backwards, and it called 9 of the other 25 selective. Where all the functionals agreed it was right for 19 of 38. On 24 further cases it got 11, as does that same guess. This tests the slabs, the energies and that rule together, and says nothing of any one energy's accuracy. The simpler comparisons of rates that are given here weren't tested themselves, and neither they nor the methods' agreement should be read as a forecast of whether or where a film grows. Each surface is one small, ideal patch, which is taken to stay as it is. A rate is that of the most reactive site that was found, however scarce, so a face with few such sites can seem as reactive as one with many. Steps, grain boundaries, dirt, later reactions, the precursor's decomposition in the gas and the growth of nuclei are left out, so a ratio of first steps' rates isn't a film's selectivity. This method's transition states missed our check against measurements: r²SCAN+rVV10 put 18 of 19, mostly of small molecules on silicon and metals, lower against the gas than experiments do, and was off by 0.38 eV on average (76% of their mean size, or 3.7 decades in a rate at 250 °C), and rev-vdW-DF2 by 0.30 eV (59%). A second check judged r²SCAN+rVV10's mean errors by pass marks that we fixed beforehand. Its measurements are mostly of small molecules, and its desorptions mostly of weakly bound ones, near 200 K. The 55 free-energy barriers to desorption from metals were 22% off, mostly too high, which passes, but is no better than guessing one value for all (rev-vdW-DF2 was 30% off, mostly too low, and misses). Without Au and Ag r²SCAN+rVV10's error is 32%, which would miss. The 31 on bare oxides and graphite were 18% off, which passes (rev-vdW-DF2 was 29% off, and misses). The 20 prefactors of desorption were 1.5 decades off, mostly too high, which only just passes, but is no better than guessing one value for all. The 16 free-energy barriers to a first reaction on metals were 26% off, mostly too low, which misses (rev-vdW-DF2 was 26% off, mostly too low, and misses). The 14 free-energy barriers to a layer's decomposition on metals were 51% off, mostly too high, which misses, and is no better than guessing one value for all (rev-vdW-DF2 was 50% off, and misses). The worst was four times too high, in a perfect layer that left its fragments no free site, and 3 more layers gave no value. The 10 chances that a precursor reacts at a collision were 4.2 decades off, too high in 8, which misses, and is no better than guessing one value for all (rev-vdW-DF2 was 4.0 decades off, too high in 8, and misses). About half of those references are our estimates from the dose that saturates a face, whereas the calculation is for its best site. The 12 chances that H₂ or CH₄ reacts at a collision with a metal were 1.6 decades off, too high in 12, which passes (rev-vdW-DF2 was 1.0 decades off, too high in 10, and passes). The 43 full layers' densities were 27% off, which misses. On metals the outcome was right for 42 of 43 molecules that react on heating, and 18 of 27 that leave whole, which misses. Another 5 of its slowest cases hadn't ended. No rate was checked for a precursor of Mo, Ru or Hf, on a native oxide, or for any precursor on a layer.", "definitions": "Energies are electronic ones, in eV, with no zero-point term. A binding energy, a top and a reaction energy count from the surface and the molecule apart, and are negative where they lie lower. A reaction's top is its highest saddle, or what stands in for one, and its products may lie higher still. Its barrier is that top above the whole molecule's bound state, as it's given. No barrier was searched between that state and the gas or a path's start, so the desorption barrier is taken as the binding's size. A reaction's values are those of the site where its path was followed, and its product may lie lower at another. A table of the fastest reaction's rates takes each method's own fastest at each temperature. A star marks what is bound to the surface, and ·H a molecule or ligand that has taken up a hydrogen.", "rates": {"about": "Rates are by transition-state theory, from each named method's energies on r²SCAN+rVV10's structures, with a value for each temperature. The spread is the range of the methods' logarithms. rev-vdW-DF2 and optB88-vdW are close kin, so their agreement shows little. Gases are ideal, with their translation, rigid rotation, symmetry number and spin. Calculated vibrations are r²SCAN+rVV10's harmonic ones, of the whole molecule and of the surface's light atoms that it engages. A small imaginary one counts as real, and any under 50 cm⁻¹ is raised to that. Estimated vibrations come from a rule of ours, which turns a gas's rigid motions into soft vibrations and is fitted to calculated ones, so their prefactors are only typical ones. On 919 calculated states, most of them outside that fit, it misses the free energy's thermal part by 12% on average (about 13-fold in a rate at 280 °C), and by far more with bulky ligands, so it's shifted to match a like calculated state where there is one. Every site is taken to cover 0.2 nm², to match the calculated one, to ignore its neighbours and to trap each molecule that strikes it while it's empty. Desorption follows from that by detailed balance. “At once” marks a constant over kT/h, about 10¹³ s⁻¹, where this theory fails and no spread is given. A reaction's rate is how fast an unreacted site is converted for good, if that were its only reaction. A product can fall back until its by-product leaves, or until a further step uses it up, which is assumed to take a second. Only the time that a site spends unreacted is counted, so a rate can exceed that step's. The rate includes the wait for a molecule, so it can't exceed the collisions, and methods that all reach that limit may still differ on the barrier. Tunnelling, other conformers and a weakly bound molecule's free gliding are left out, so the spread isn't the whole error. These are single steps on an ideal face, and not rates of growth.", "celsius": [150, 250, 350], "pressures_Pa": {"precursor": 10}}, "surfaces": {"Co(0001)": {"is": "bare Co(0001)", "work_function_eV": {"r²SCAN+rVV10": 5.11}}, "TiO₂": {"is": "amorphous TiO₂ with 4.1 OH per nm²", "note": "This is one patch of 1.5 nm² of one glass, whose sites differ from each other and from other patches'. It has a hollow about 5 Å deep. In r²SCAN+rVV10 its three water molecules gain 1.35, 1.05 and 0.44 eV in turn, so the last is too weakly bound to stay even in moist air, and the second would probably desorb in a hot, dry reactor.", "slab's_band_edges_from_the_vacuum_eV": {"r²SCAN+rVV10": {"highest_filled": -7.82, "lowest_empty": -4.6}, "HSE06-D3(BJ)": {"highest_filled": -8.55, "lowest_empty": -4.15}}}}, "precursor_on_the_clean_surfaces": {"Co(0001)": {"cell": "0.84 nm², 64 atoms before the gas, 3×3 k-points and 510 eV", "whole_molecule": {"held_by": "5 bonds between its Ti and the face's Co and 6 bonds between its Cl and the face's Co", "shortest_distances_Å": {"its Ti to the face's Co": 2.13, "its Cl to the face's Co": 2.42}, "its_most_stretched_bond": "Ti–Cl, by 16%", "bader_charge_of_the_bound_molecule_e": -0.82, "binding_energy_eV": {"r²SCAN+rVV10": -2.69, "rev-vdW-DF2": -2.35, "optB88-vdW": -2.33, "spread": "0.36 eV (13%)"}, "vibrations": "calculated", "desorption": {"log10_prefactor_per_second_at_250_C": 17.0, "log10_rate_constant_per_second": {"r²SCAN+rVV10": [-13.9, -7.9, -4.0], "rev-vdW-DF2": [-9.8, -4.7, -1.2], "optB88-vdW": [-9.6, -4.5, -1.1], "spread": [4.3, 3.4, 2.9]}}}, "fastest_reaction_by_r²SCAN+rVV10_at_250_C": {"equation": "TiCl₄ → TiCl₃* + Cl*", "doubts": ["Some of these results are doubtful; see the notes after them."], "sort": "scission of its Ti–Cl bond", "lengths_at_its_top_Å": {"Ti–Cl, parting": 2.68}, "bader_charge_of_the_gas's_atoms_at_its_end_e": -0.7, "barrier_eV": {"r²SCAN+rVV10": 0.2, "rev-vdW-DF2": 0.24, "optB88-vdW": 0.23, "spread": "0.04 eV (20%)"}, "top_eV": {"r²SCAN+rVV10": -2.49, "rev-vdW-DF2": -2.12, "optB88-vdW": -2.1, "spread": "0.39 eV (16%)"}, "reaction_energy_eV": {"r²SCAN+rVV10": -2.71, "rev-vdW-DF2": -2.34, "optB88-vdW": -2.34, "spread": "0.37 eV (14%)"}, "vibrations": "calculated", "log10_prefactor_per_second_at_250_C": 12.9, "notes_on_the_results": {"doubts": ["By r²SCAN+rVV10 at 250 °C its product mostly falls back, so its rate rests on the assumed further step, and would be higher if that is quicker, as when its parts move apart on the metal or one of them desorbs."]}}, "log10_rate_of_the_fastest_reaction_per_site_per_second": {"r²SCAN+rVV10": [0.8, 0.8, 0.7], "rev-vdW-DF2": [0.4, 0.4, 0.4], "optB88-vdW": [0.7, 0.7, 0.7], "spread": [0.4, 0.4, 0.3]}}, "TiO₂": {"cell": "1.46 nm², 117 atoms before the gas, 1×1 k-points and 540 eV", "doubts": ["Some of these results are doubtful; see the notes after them."], "whole_molecule": {"held_by": "2 bonds between its Ti and the face's O and 1 bond between its Cl and the face's Ti", "shortest_distances_Å": {"its Ti to the face's O": 2.02, "its Cl to the face's Ti": 2.48}, "its_most_stretched_bond": "Ti–Cl, by 22%", "bader_charge_of_the_bound_molecule_e": -0.09, "binding_energy_eV": {"r²SCAN+rVV10": -1.56, "rev-vdW-DF2": -1.23, "optB88-vdW": -1.43, "HSE06-D3(BJ)": -1.8, "ωB97M-V": -1.59, "spread": "0.57 eV (37%)"}, "vibrations": "calculated", "desorption": {"log10_prefactor_per_second_at_250_C": 17.6, "log10_rate_constant_per_second": {"r²SCAN+rVV10": [0.4, 3.7, 6.0], "rev-vdW-DF2": [4.4, 7.0, 8.7], "optB88-vdW": [2.0, 5.0, 7.0], "HSE06-D3(BJ)": [-2.4, 1.4, 4.0], "ωB97M-V": [0.1, 3.5, 5.7], "spread": [6.8, 5.6, 4.7]}}}, "fastest_reaction_by_r²SCAN+rVV10_at_250_C": {"equation": "O–H* + TiCl₄ → O–TiCl₃* + HCl", "doubts": ["Some of these results are doubtful; see the notes after them."], "sort": "exchange of its Cl with the face's O–H", "lengths_at_its_top_Å": {"O–H, parting": 1.33, "H–Cl, forming": 1.46, "Ti–O, forming": 1.98}, "barrier_eV": {"r²SCAN+rVV10": 0.48, "rev-vdW-DF2": 0.42, "optB88-vdW": 0.43, "HSE06-D3(BJ)": 0.5, "ωB97M-V": 0.6, "spread": "0.18 eV (38%)"}, "top_eV": {"r²SCAN+rVV10": -1.08, "rev-vdW-DF2": -0.8, "optB88-vdW": -1.0, "HSE06-D3(BJ)": -1.3, "ωB97M-V": -0.98, "spread": "0.50 eV (46%)"}, "reaction_energy_with_the_by_product_in_the_gas_eV": {"r²SCAN+rVV10": -0.79, "rev-vdW-DF2": -0.64, "optB88-vdW": -0.76, "HSE06-D3(BJ)": -1.06, "ωB97M-V": -0.86, "spread": "0.42 eV (53%)"}, "desorption_barrier_of_the_by_product_eV": {"r²SCAN+rVV10": 0.48, "rev-vdW-DF2": 0.38, "optB88-vdW": 0.49, "HSE06-D3(BJ)": 0.46, "ωB97M-V": 0.47, "spread": "0.11 eV (23%)"}, "vibrations": "calculated", "log10_prefactor_per_second_at_250_C": 13.1, "notes_on_the_results": {"doubts": ["One of its bonds parts where no saddle was located, so its saddle is that of another stage."]}}, "log10_rate_of_the_fastest_reaction_per_site_per_second": {"r²SCAN+rVV10": [4.3, 4.2, 4.2], "rev-vdW-DF2": [4.3, 4.2, 4.2], "optB88-vdW": [4.3, 4.2, 4.2], "HSE06-D3(BJ)": [4.3, 4.2, 4.2], "ωB97M-V": [4.3, 4.2, 4.2], "spread": [0.0, 0.0, 0.0]}, "other_reactions": [{"equation": "TiCl₄ → TiCl₃* + Cl*", "r²SCAN+rVV10": {"top_eV": -1.08, "reaction_energy_eV": -1.22}, "notes_on_the_results": {"doubts": ["At 250 °C its product mostly falls back."]}}], "notes_on_the_results": {"doubts": ["The bound molecule has a bond far longer than in the gas (Ti–Cl, by 22%), so it's only loosely called whole."]}}}, "comparison": {"about": "These are calculated steps on ideal slabs, and no forecast of whether or where a film grows, even where the methods agree. A rule that we built on such steps called 22 of 50 published cases of selective deposition rightly (44%), where always saying “no selectivity” gets 25. What follows comes from the same states as the rates above. The precursor's uptake is how often an empty site gains it for at least a second. Where the bound molecule stays that long, every collision is assumed to count, less any that a calculated saddle before that state turns back. Otherwise it's the collisions times the chance of its likeliest reaction that leaves its central atom there. It has a range where a product can fall back or carry that atom off, or where the whole molecule, if it ignored its neighbours, would fill most sites but leaves within a second, as the further step that uses that state up takes a second or no time. Where r²SCAN+rVV10 has a by-product leave within that second, its calculated exit is the further step, and gives no range.", "log10_of_the_precursor's_uptake_on_Co(0001)_over_that_on_TiO₂": {"r²SCAN+rVV10": [0.0, 0.0, 0.0], "rev-vdW-DF2": [0.0, 0.0, 0.0], "optB88-vdW": [0.0, 0.0, 0.0], "spread": [0.0, 0.0, 0.0]}, "at_250_C": "By r²SCAN+rVV10, on Co(0001) the precursor binds by 2.7 eV and stays, and is assumed to be taken up at every collision, which is an upper limit, as any barrier on its way in is left out. On TiO₂ the precursor is taken up by reacting (O–H* + TiCl₄ → O–TiCl₃* + HCl), at about 10^4 s⁻¹. On TiO₂ part of that reaction's way has no calculated top, so the rate may be too high. Its calculated uptake is within tenfold on the two by all 3 methods. It's over 1 s⁻¹ on both by all 3 methods."}, "run_times": {"about": "Measured hours of all the calculations that this pair draws on, most of which other records share. A card is a GPU.", "programs": ["dft", "dft", "PET-MAD-S 1.6.0", "PET-OMat-S 1.0.0", "simple-dftd3 1.7"], "r²SCAN+rVV10": {"core_hours": 280.06}, "rev-vdW-DF2": {"core_hours": 10.35}, "optB88-vdW": {"core_hours": 10.13}, "HSE06-D3(BJ)": {"core_hours": 13.19, "card_hours": 0.03}, "ωB97M-V": {"core_hours": 105.68, "card_hours": 0.06}, "searches, and other runs": {"core_hours": 110.06, "card_hours": 0.06}}}